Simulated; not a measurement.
{"formula": "NbRhGe", "space_group": "F-43m", "property": "point defect", "of": {"defect": "B on Ge's site"}, "method": {"name": "HSE06 supercell at one k-point, with the atoms held where r²SCAN left them after a search in PBEsol, and corrected for its size", "program": "VASP 6.6.1, with our DFT code for the band gap and the permittivities, and pydefect 0.10.1 for the correction"}, "notes": ["Charges from +1 to −1 were calculated, in a supercell of 48 atoms whose images lie 10.3 Å apart. There, at one mean-value k-point, away from Γ, VASP relaxed nine defect structures with PBEsol, and then, with r²SCAN, the best at each charge that the defect held. A relaxation stops, often at its first step in the second functional, once it is predicted to gain under 4 meV more in the first or 8 meV in the second, and that gain is counted. One that runs out of steps may have up to 50 meV left. The size correction (after Kumagai and Oba) uses a static permittivity of 29.", "This method has missed carriers that trap themselves on low-spin Co in its oxides, so it may miss one on Rh here, and a level near a band edge may in truth be deeper.", "Only the nearest neighbours are listed, so longer bonds may be left out.", "The remaining notes are on the crystal's structure and ground state.", "In an intermetallic compound, boride, carbide or silicide of a transition metal, the gap in r²SCAN can be too wide as well as too narrow."], "caution": "The crystal's structure or ground state is in some doubt; see the notes after the results.", "values": {"host_band_gap_eV": 1.34, "stable_charges": [1, -1], "further_charges_may_be_stable": true, "transition_levels": [{"charges": "+1/-1", "above_valence_band_eV": 0.26, "below_conduction_band_eV": 1.08}]}, "structure": {"cell": {"a": 5.94}, "sites": [["Nb", "4a", 0, 0, 0], ["Rh", "4c", 0.25, 0.25, 0.25], ["Ge", "4b", 0.5, 0.5, 0.5]], "relaxed_in": "r²SCAN", "starting_structure": "a guess, made by putting other elements into a known structure and scaling its cell"}, "ground_state": {"method": "r²SCAN", "program": "our DFT code", "energy_above_hull_meV_per_atom": 7, "magnetic_order": "none"}, "notes_on_the_results": {"notes": ["VASP then ran HSE06 on three of the defect's structures and on the perfect cell, with the atoms held. Those are the states that were stable in r²SCAN or might become so, and the hybrid hasn't tested any other charge. The valence-band top is the perfect cell's highest level, moved by r²SCAN's step from its k-point to the true top, and the gap of 1.3 eV is HSE06's by our DFT code.", "As the Fermi level rises through the gap, the defect's charge goes from +1 to −1. (+1/−1) lies 0.26 eV above the valence-band top and 1.08 eV below the conduction-band bottom. It takes more than one electron at once, but there the charge 0 lies 0.04 eV higher, so near that a negative U isn't shown.", "Counting from the valence-band top, the study from r²SCAN's energies, in the same gap, has (0/−1) at 0.01 eV. Not all of that study's levels are settled.", "At a charge of −1, it has 4 Rh at 2.52 Å and 6 Nb at 2.90 to 2.92 Å, where Ge had 4 Rh at 2.57 Å and 6 Nb at 2.97 Å. At a charge of +1, it has 3 Rh at 2.30 to 2.33 Å and 3 Nb at 2.63 to 2.66 Å, where Ge had 4 Rh at 2.57 Å and 6 Nb at 2.97 Å (of which 3 Nb are now 3.35 to 3.43 Å away and 1 Rh is now 3.18 Å away), and lies 0.6 Å off the site.", "The remaining notes are on the crystal's structure and ground state.", "The crystal lies 7 meV per atom above another structure of this formula, one from the Materials Project in space group Pnma."], "on_the_method": {"known_error": "Only two deep acceptors' levels were checked, which were 0.06 and 0.13 eV deeper than measured."}}, "run_times": {"this_property": ["Our DFT code, r²SCAN single point (3 atoms, 6×6×6 k-mesh): 5 s on 4 vCPUs (Intel Xeon).", "Our DFT code, HSE06 single point with band energies (3 atoms, 7×7×7 k-mesh, bands at 3 k-points): 23 s on 16 vCPUs (Intel Xeon).", "Our DFT code, r²SCAN single point with band energies (3 atoms, 7×7×7 k-mesh, bands at 4 k-points): 6 s on 4 vCPUs (Intel Xeon).", "Our DFT code, r²SCAN DFPT Γ-point phonons, permittivity and Born charges with their ground state (3 atoms, 432 k-points, 1,024-point k-mesh for the density and further k-points of its own for the field's response): 32 s on 4 vCPUs (Intel Xeon).", "pydefect, finite-size charge corrections, 10 runs: 2 to 3 s each on 4 vCPUs (AMD EPYC), summing to 24 s.", "Its runs, timed or not, include those on the perfect crystal, and the semilocal search for the defect's structures."]}}